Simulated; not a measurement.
{"formula": "Hg3SbAsS3", "space_group": "P2_1/c", "property": "electric field gradients and quadrupole couplings", "method": {"name": "r²SCAN+rVV10", "program": "dft", "known_error": "These runs use's own PAW data, which differ from the ground state's."}, "notes": ["The gradients are for atoms at rest. Vzz is the tensor's principal value of largest size. A coupling is the size of eQVzz/h, for the isotope's tabulated quadrupole moment Q (Stone, IAEA, INDC(NDS)-0833, 2021). A site's number counts its element's sites in the structure's order.", "Spin–orbit coupling is left out, which can move the gradients at and beside Hg and Sb. In our tests it moved some heavy elements' by next to nothing, and Bi's in Bi₂Se₃ by over half.", "The remaining notes are on the crystal's structure and ground state.", "The gap in r²SCAN+rVV10 is typically 20 to 30% too narrow, by our tests."], "caution": "Some of these results are doubtful; see the notes after them.", "structure": {"cell": {"a": 11.619, "b": 4.4, "c": 19.262, "beta": 125.19}, "sites": [["Hg", "4e", 0.0553, 0.2311, 0.4249], ["Hg", "4e", 0.2029, 0.7137, 0.3127], ["Hg", "4e", 0.2998, 0.135, 0.6813], ["Sb", "4e", 0.409, 0.6885, 0.5514], ["As", "4e", 0.0942, 0.1499, 0.6916], ["S", "4e", 0.1834, 0.6096, 0.5369], ["S", "4e", 0.3114, 0.0644, 0.4306], ["S", "4e", 0.4952, 0.0517, 0.6687]], "relaxed_in": "r²SCAN+rVV10", "starting_structure": "a measured one from the Crystallography Open Database"}, "values": {"sites": {"Hg1": {"Vzz_1e21_V_per_m2": -58.5, "asymmetry": 0.21, "Vzz_axis": "along its bonds to As and S", "isotope": "201Hg", "quadrupole_coupling_size_MHz": 547, "highest_NQR_line_MHz": 276}, "Hg2": {"Vzz_1e21_V_per_m2": -67.2, "asymmetry": 0.04, "Vzz_axis": "along its bonds to As and S", "isotope": "201Hg", "quadrupole_coupling_size_MHz": 629, "highest_NQR_line_MHz": 315}, "Hg3": {"Vzz_1e21_V_per_m2": -57.3, "asymmetry": 0.03, "Vzz_axis": "along its bonds to As and S", "isotope": "201Hg", "quadrupole_coupling_size_MHz": 536, "highest_NQR_line_MHz": 268}, "Sb": {"Vzz_1e21_V_per_m2": -24.1, "asymmetry": 0.21, "isotope": "121Sb", "quadrupole_coupling_size_MHz": 316, "highest_NQR_line_MHz": 93.9}, "As": {"Vzz_1e21_V_per_m2": -7.06, "asymmetry": 0.46, "isotope": "75As", "quadrupole_coupling_size_MHz": 53.1, "highest_NQR_line_MHz": 27.5}, "S1": {"Vzz_1e21_V_per_m2": -11.9, "asymmetry": 0.6, "isotope": "33S", "quadrupole_coupling_size_MHz": 19.9, "highest_NQR_line_MHz": 10.5}, "S2": {"Vzz_1e21_V_per_m2": -11.6, "asymmetry": 0.34, "isotope": "33S", "quadrupole_coupling_size_MHz": 19.5, "highest_NQR_line_MHz": 9.92}, "S3": {"Vzz_1e21_V_per_m2": -10.8, "asymmetry": 0.98, "isotope": "33S", "quadrupole_coupling_size_MHz": 18.2, "highest_NQR_line_MHz": 10.5}}}, "ground_state": {"method": "r²SCAN+rVV10", "program": "dft", "energy_above_hull_meV_per_atom": 0, "magnetic_order": "none"}, "notes_on_the_results": {"notes": ["We haven't compared a gradient at Hg1, Hg2 and Hg3 with measurement, so the known error doesn't cover it.", "Where the asymmetry is near 1, Vzz's sign and axis say little."]}, "run_times": {"this_property": ["r²SCAN+rVV10 single point with electric field gradients (32 atoms, 56 k-points): 48 s on 4 vCPUs (Intel Xeon)."]}}